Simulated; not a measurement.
{"formula": "CeCo2Si2", "space_group": "I4/mmm", "property": "optical response and colour of a metal", "method": {"name": "r²SCAN", "program": "dft", "known_error": "In our tests on 21 metals, its reflectance near 633 nm missed the measured one by 4 percentage points in the median, but by 19 to 28 in copper, TiN and AuAl₂, and in an earlier test by 38 in VN."}, "notes": ["The spectrum is that of independent particles, without local fields or spin–orbit coupling. The free electrons' damping isn't calculated, but taken as 0.1 eV. The transitions between bands are smeared by 0.1 eV, and their lifetimes, which would smooth peaks and dips, are left out.", "A reflectance is a flat surface's at normal incidence, and the colour is that of its mirror reflection in daylight. They and ε are means over polarisations. The film is free-standing and has that mean ε, and the sunlight is AM1.5G. The sphere is far smaller than the wavelength, and a value for a range is a mean over photon energy.", "These are the figures of the magnetic order that is given, and can change much with that order. The plasma energy and colour can be far off if the moments are false. Correlation, which makes the electrons of a narrow f band heavier, is left out, so the real plasma energies are probably lower. r²SCAN misplaces the f levels of Ce, so the transitions from or to them are unreliable.", "The lowest plasmon is taken as the first energy at which ε₁ rises through zero with an ε₂ under 2, or under 5 if that zero is sharp. The strongest peak of energy loss can lie far higher. Over 8 eV ε₁ often grazes zero, so the plasmon can be many eV wide, and another zero could have counted. Its energy hasn't been tested against measurement.", "The remaining notes are on the crystal's structure and ground state.", "r²SCAN leaves the 4f electron of trivalent Ce at the Fermi level, which can make an insulator a metal. A partly filled 4f shell has several states in r²SCAN, and a calculation can end in one that is up to 0.1 eV per atom above the lowest.", "r²SCAN can give a metal moments that are too large, or that the real one lacks, and can choose the wrong order."], "caution": "The crystal's structure or ground state is in some doubt; see the notes after the results.", "values": {"unscreened_plasma_energy_of_free_electrons_eV": 3.46, "least_unscreened_plasma_energy_over_polarisations_eV": 3.31, "polarisation_of_plasmon_and_onset": "along c", "lowest_plasmon_eV": 16.25, "interband_onset_eV": null, "reflectance_percent": {"450 nm": 38, "550 nm": 50, "633 nm": 53, "650 nm": 53}, "permittivity_at_633_nm": {"ε1": -1.1, "ε2": 18}, "interband_ε2": {"0.5 eV": 46, "0.75 eV": 33, "1 eV": 29, "1.25 eV": 25, "1.5 eV": 21, "2 eV": 17, "3 eV": 8.8, "5 eV": 7.9}, "plasmonic_quality_−ε1/ε2_at_633_nm": 0.06, "colour_CIELAB": {"L*": 75, "a*": 1, "b*": 12, "C*": 12}, "sunlight_absorbed_by_an_opaque_piece_percent": 47, "daylight_through_a_10_nm_film_percent": 33, "width_of_hyperbolic_range_eV": 0.0, "absorption_of_a_small_sphere_in_water_um2_per_um3": {"400 to 700 nm": 19, "700 to 1350 nm": 6.0}, "mean_interband_ε2_from_800_to_2500_nm": 30}, "structure": {"cell": {"a": 4.011, "c": 9.487}, "sites": [["Ce", "2a", 0, 0, 0], ["Co", "4d", 0, 0.5, 0.25], ["Si", "4e", 0, 0, 0.3648]], "relaxed_in": "r²SCAN", "starting_structure": "a measured one from the Crystallography Open Database"}, "ground_state": {"method": "r²SCAN", "program": "dft", "energy_above_hull_meV_per_atom": 0, "magnetic_order": "ferrimagnetic"}, "notes_on_the_results": {"notes": ["The free electrons' plasma energy is 3.46 eV (3.3 across c and 3.7 along c). The plasmon is given for light polarised along c, where the crystal conducts best. That polarisation's ε₁ first rises through zero at 0.92 eV, but with an ε₂ of 23 that is too damped to count as a plasmon. The lowest zero that is sharp, or has little loss, is the plasmon at 16.25 eV.", "Up to 8 eV, the mean ε₂ of the transitions between bands has a local peak of 11 at 5.8 eV. For light polarised along c, the ε₂ of the transitions between bands is already over 1 at 0.3 eV, the lowest energy that is looked at, so no onset is given. A clear window, in which it stays under 1 just above the plasmon, is looked for only where the plasmon lies under 5 eV.", "At 633 nm, by axis, ε is −2.0 + 20i across c and 0.78 + 14i along c. Depending on the polarisation, it reflects 56% across c and 47% along c, a contrast of 8 points by the unrounded values.", "The absorption of a small sphere of it in water has no strong, clear peak between 0.5 and 5 eV, but rises to 41 μm² per μm³ by 5 eV. The sphere's plasmon needs ε₁ near −3.5 and a small ε₂.", "From 1.28 eV to 1.85 eV, ε₁ is negative for one polarisation and positive for another, and that is the widest of several such stretches. But to count as hyperbolic it has to be larger in size than ε₂ in both, and no such range is 0.05 eV wide. Within that stretch it comes nearest at 1.48 eV, where ε is 5.2 + 21i across c and −5.7 + 22i along c.", "The remaining notes are on the crystal's structure and ground state.", "Learned potentials relaxed some other structures of this formula and put them higher, and DFT didn't calculate them, so one may still be lower."]}, "run_times": {"this_property": ["r²SCAN single point with independent-particle optics (5 atoms, 1,152 k-points, 46 empty bands, spin-polarised): 23 min on 4 vCPUs (AMD EPYC)."]}}